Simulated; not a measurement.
{"formula": "Mg3H5F", "space_group": "P2/m", "property": "electric field gradients and quadrupole couplings", "method": {"name": "r²SCAN", "program": "dft", "known_error": "In our tests on 74 crystals, 83 quadrupole couplings of various elements lay typically 10% from the measured ones, and within 25% four times in five, though small ones can be far off."}, "notes": ["The gradients are for atoms at rest. Vzz is the tensor's principal value of largest size. A coupling is the size of eQVzz/h, for the isotope's tabulated quadrupole moment Q (Stone, IAEA, INDC(NDS)-0833, 2021). A site's number counts its element's sites in the structure's order.", "Our tests had no ²H.", "The remaining notes are on the crystal's structure and ground state.", "The gap in r²SCAN is typically 20 to 30% too narrow, by our tests."], "caution": "Some of these results are doubtful; see the notes after them.", "values": {"sites": {"Mg1": {"Vzz_1e21_V_per_m2": 0.67, "asymmetry": 0.7, "Vzz_axis": "at 90° to the line to its nearest atom, an H", "isotope": "25Mg", "quadrupole_coupling_size_MHz": 3.25, "highest_NQR_line_MHz": 0.903}, "Mg2": {"Vzz_1e21_V_per_m2": -0.66, "asymmetry": 0.93, "Vzz_axis": "along b", "isotope": "25Mg", "quadrupole_coupling_size_MHz": 3.19, "highest_NQR_line_MHz": 0.854}, "Mg3": {"Vzz_1e21_V_per_m2": -0.55, "asymmetry": 0.76, "Vzz_axis": "along b", "isotope": "25Mg", "quadrupole_coupling_size_MHz": 2.62, "highest_NQR_line_MHz": 0.722}, "Mg4": {"Vzz_1e21_V_per_m2": 0.71, "asymmetry": 0.44, "Vzz_axis": "at 87° to the line to its nearest atom, an H", "isotope": "25Mg", "quadrupole_coupling_size_MHz": 3.43, "highest_NQR_line_MHz": 0.993}, "H1": {"Vzz_1e21_V_per_m2": -0.53, "asymmetry": 0.59, "isotope": "2H", "quadrupole_coupling_size_MHz": 0.037, "highest_NQR_line_MHz": 0.033}, "H2": {"Vzz_1e21_V_per_m2": -0.54, "asymmetry": 0.6, "isotope": "2H", "quadrupole_coupling_size_MHz": 0.037, "highest_NQR_line_MHz": 0.033}, "H3": {"Vzz_1e21_V_per_m2": -0.53, "asymmetry": 0.6, "isotope": "2H", "quadrupole_coupling_size_MHz": 0.037, "highest_NQR_line_MHz": 0.033}, "H4": {"Vzz_1e21_V_per_m2": -0.54, "asymmetry": 0.61, "isotope": "2H", "quadrupole_coupling_size_MHz": 0.037, "highest_NQR_line_MHz": 0.034}, "H5": {"Vzz_1e21_V_per_m2": -0.55, "asymmetry": 0.67, "isotope": "2H", "quadrupole_coupling_size_MHz": 0.038, "highest_NQR_line_MHz": 0.035}, "F": {"Vzz_1e21_V_per_m2": -4.57, "asymmetry": 0.49}}}, "structure": {"cell": {"a": 4.519, "b": 3.006, "c": 13.54, "beta": 90.68}, "sites": [["Mg", "1a", 0, 0, 0], ["Mg", "1h", 0.5, 0.5, 0.5], ["Mg", "2m", 0.0069, 0, 0.6653], ["Mg", "2n", 0.494, 0.5, 0.8355], ["H", "2m", 0.2977, 0, 0.4371], ["H", "2m", 0.3024, 0, 0.7694], ["H", "2m", 0.3134, 0, 0.0982], ["H", "2n", 0.1879, 0.5, 0.9338], ["H", "2n", 0.2035, 0.5, 0.6018], ["F", "2n", 0.1983, 0.5, 0.2677]], "relaxed_in": "r²SCAN", "starting_structure": "a calculated one from the Alexandria database"}, "ground_state": {"method": "r²SCAN", "program": "dft", "energy_above_hull_meV_per_atom": 11, "magnetic_order": "none"}, "notes_on_the_results": {"notes": ["Where the asymmetry is near 1, Vzz's sign and axis say little."]}, "run_times": {"this_property": ["r²SCAN single point with electric field gradients (18 atoms, 192 k-points): 3 s on 16 vCPUs (AMD EPYC)."]}}